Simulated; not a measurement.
{"formula": "La8Sb5Se", "space_group": "I-4", "property": "Bader charges", "method": {"name": "r²SCAN+rVV10, with Bader's analysis of the density", "program": "our DFT code", "known_error": "In our tests on over 100 crystals, our DFT code's and VASP's mean charges of an element differed by 0.01 e in the median, and by about 0.3 e at most, in perchlorates, where our DFT code's match a calculation with all the electrons."}, "notes": ["A Bader charge is not an oxidation state: in a salt it's usually smaller, and in an alloy it also counts how the atoms share the space.", "Our own script averages the atoms' charges, and gives any maximum of the density on a bond between two like atoms of a non-metal or metalloid to those atoms.", "Electrons between the atoms, as in an electride, count as an atom's unless the density has a maximum there.", "The values leave out spin–orbit coupling."], "structure": {"cell": {"a": 9.551, "c": 9.646}, "sites": [["La", "8g", 0.0712, 0.3209, 0.9452], ["La", "8g", 0.0723, 0.1898, 0.3], ["Sb", "2a", 0, 0, 0], ["Sb", "8g", 0.1207, 0.2467, 0.6247], ["Se", "2c", 0, 0.5, 0.25]], "relaxed_in": "r²SCAN+rVV10", "starting_structure": "a calculated one from the Alexandria database"}, "values": {"mean_charges_e": {"La": 1.29, "Sb": -1.76, "Se": -1.52}, "mean_basin_volumes_Å3": {"La": 25.5, "Sb": 40.5, "Se": 33.0}}, "ground_state": {"method": "r²SCAN+rVV10", "program": "our DFT code", "energy_above_hull_meV_per_atom": 41, "magnetic_order": "none"}, "run_times": {"this_property": ["Our DFT code, r²SCAN+rVV10 single point with Bader charges (14 atoms, 6×6×6 k-mesh): 34 s on 16 vCPUs (AMD EPYC)."]}}